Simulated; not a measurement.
{"formula": "PdSnAs", "space_group": "F-43m", "property": "relaxed structure and formation energy", "method": {"name": "r²SCAN", "program": "dft", "known_error": "On compounds other than oxides and halides in our tests, it missed measured formation enthalpies by 0.06 eV per atom and volumes by 1.6% on average. Its competing phases and elements may have used any of our builds. Put on one zero, their energies agreed within 0.13 meV per atom in nine of ten, but about one magnetic run in fifty ended in another state."}, "notes": ["A learned potential took the relaxation's first steps, and DFT finished it. No distortion of lower symmetry was looked for, except any that an order of spins or orbitals brings, so the crystal may be unstable against one.", "The values with spin–orbit coupling rest on a further run, with no atom moved. All the others leave it out.", "The hull is built from a list of measured and predicted phases of these elements, in the same method. Most of those were relaxed by a learned potential and then loosely by DFT, which in a few left the potential's cell as it was.", "In our tests the cohesive energies of 22 transition metals missed by 0.4 eV per atom on average, and a compound carries its elements' errors in proportion.", "The states at the Fermi level are averaged over about 0.1 eV.", "r²SCAN puts grey tin, the reference for Sn, about 0.1 eV per atom too far below white tin, the metal (against the real difference in Mehl et al., arXiv:2010.07168). So a metal's formation energy can be about 0.1 eV too high for each Sn atom, as our fit to measured intermetallics also finds, with a wide scatter. That changes its energy above the hull only where elemental Sn is a competing phase."], "values": {"formation_energy_eV_per_atom": -0.206, "energy_above_hull_meV_per_atom": 150, "cohesive_energy_eV_per_atom": 3.62, "band_gap_eV": 0.0, "states_at_fermi_level_per_eV_per_atom": 0.58, "unenhanced_sommerfeld_coefficient_mJ_per_K2_per_mol_of_atoms": 1.38, "density_g_per_cm3": 7.92, "volume_Å3_per_atom": 20.97, "magnetic_order": "none", "formation_energy_with_spin_orbit_eV_per_atom": -0.2, "band_gap_with_spin_orbit_eV": 0.0, "states_at_fermi_level_with_spin_orbit_per_eV_per_atom": 0.59, "dimensions_of_bonding": 3, "is_polar": false, "nearest_neighbours_Å": {"Pd–As": 2.73, "Pd–Sn": 2.73}, "neighbours": {"Pd": "4 As at 2.73 Å and 4 Sn at 2.73 Å [PdAs₄ tetrahedron]", "Sn": "4 Pd at 2.73 Å and 6 As at 3.16 Å", "As": "4 Pd at 2.73 Å and 6 Sn at 3.16 Å"}, "lowest_mixture_of_other_formulas": [{"formula": "PdSn", "space_group": "Pnma", "share_of_atoms": 0.444, "formation_energy_eV_per_atom": -0.503, "structure_is_from": "the Materials Project"}, {"formula": "PdAs2", "space_group": "Pa-3", "share_of_atoms": 0.333, "formation_energy_eV_per_atom": -0.345, "structure_is_from": "the Materials Project"}, {"formula": "SnAs", "space_group": "C2/m", "share_of_atoms": 0.222, "formation_energy_eV_per_atom": -0.077, "structure_is_by_analogy": true}], "energy_above_that_mixture_meV_per_atom": 150}, "structure": {"cell": {"a": 6.313}, "sites": [["Pd", "4a", 0, 0, 0], ["Sn", "4c", 0.25, 0.25, 0.25], ["As", "4d", 0.75, 0.75, 0.75]], "relaxed_in": "r²SCAN", "before_relaxation": {"source": "a calculated one from the Alexandria database", "space_group": "F-43m", "cell": {"a": 6.362}, "sites": [["Pd", "4a", 0, 0, 0], ["Sn", "4c", 0.25, 0.25, 0.25], ["As", "4d", 0.75, 0.75, 0.75]]}}, "notes_on_the_results": {"notes": ["Through its 4 As, Pd shares faces with 4 Sn, and corners with 12 Pd (Pd–As–Pd 109°) and 12 Sn. Through its 6 As, Sn shares faces with 4 Pd, edges with 12 Sn, and corners with 12 Pd and 6 Sn (Sn–As–Sn 180°).", "The formation energy is relative to fcc Pd (ferromagnetic in r²SCAN, unlike the real metal; the moments lower that metal by about 10 meV per Pd atom), grey Sn and black As (not its usual form).", "Another structure of this formula, one from Alexandria in space group P2_1/c, lies 137 meV per atom below the crystal. That structure has a formation energy of −0.343 eV per atom and 20.4 Å³ per atom, and is listed with 12 atoms in its primitive cell. On its own mesh of k-points, that structure's gap is zero in r²SCAN.", "No lower state came from starting with parallel or opposed spins."]}, "run_times": {"relaxation_and_ground_state": ["The learned potential PET-MAD, first guess at the structure, which DFT may not use (3 atoms): 14 s on 4 vCPUs (Intel Xeon).", "r²SCAN single point, 7 runs: from 7 s (3 atoms, 5×5×5 k-mesh, spin-polarised) to 15 s (6 atoms, 256 k-points, spin-polarised, light settings) on 4 vCPUs (Intel Xeon), summing to 66 s.", "r²SCAN relaxation, 2 runs (3 atoms): 10 s (9×9×9 k-mesh, 3 steps) and 23 s (15×15×15 k-mesh, 4 steps) on 4 vCPUs (Intel Xeon).", "r²SCAN single point with band energies (3 atoms, 9×9×9 k-mesh, bands at 132 k-points): 10 s on 4 vCPUs (Intel Xeon).", "r²SCAN single point with density of states (3 atoms, 13×13×13 k-mesh): 20 s on 4 vCPUs (Intel Xeon).", "r²SCAN+SOC single point with density of states (3 atoms, 13×13×13 k-mesh): 11 s on 16 vCPUs (Intel Xeon).", "Together these used 12 vCPU-minutes."]}}